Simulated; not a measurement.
{"formula": "MgAu3Zn2", "space_group": "P4/mmm", "property": "Mössbauer parameters", "of": {"nucleus": "197Au"}, "method": {"name": "r²SCAN", "program": "dft", "known_error": "Those of linear gold(I) were 11 to 38% too small, and those of square-planar gold(III) up to 1.9 mm/s off, most of all where the measured one is near zero."}, "notes": ["Spin–orbit coupling is left out, which can move the gradients at and beside Au. In our tests it moved some heavy elements' by next to nothing, and Bi's in Bi₂Se₃ by over half.", "The line was fitted to shifts from −1.47 to +2.45 mm/s, so one outside that range may be further off."], "caution": "Some of these results are doubtful; see the notes after them.", "structure": {"cell": {"a": 3.208, "c": 9.458}, "sites": [["Mg", "1a", 0, 0, 0], ["Au", "1d", 0.5, 0.5, 0.5], ["Au", "2h", 0.5, 0.5, 0.1787], ["Zn", "2g", 0, 0, 0.3383]], "relaxed_in": "r²SCAN", "starting_structure": "a calculated one from the Alexandria database"}, "values": {"sites": {"Au1": {"isomer_shift_mm_per_s": null, "quadrupole_splitting_mm_per_s": -0.47, "Vzz_1e21_V_per_m2": -4.42, "asymmetry": 0, "Vzz_axis": "along c (towards a neighbouring Au)"}, "Au2": {"isomer_shift_mm_per_s": null, "quadrupole_splitting_mm_per_s": -0.16}}}, "ground_state": {"method": "r²SCAN", "program": "dft", "energy_above_hull_meV_per_atom": 7, "magnetic_order": "none"}, "notes_on_the_results": {"notes": ["The parameters are for atoms at rest. Velocities are for the γ ray of 77.3 keV. The splitting has the sign of eQVzz, for the ground level's tabulated quadrupole moment Q of +547 mb (Stone, IAEA, INDC(NDS)-0833, 2021). A site's number counts its element's sites in the structure's order.", "At Au1 the isomer shift comes out as +1.98 mm/s.", "At Au2 the isomer shift comes out as +3.12 mm/s.", "At Au2, a coarser mesh of k-points changes the quadrupole splitting by 0.05 mm/s.", "So its gradient, in 10²¹ V/m², isn't given as a value: Vzz = −1.47 along c (towards a neighbouring Au) and η = 0.", "By Löwdin's projections in the DFT code, Au1's d orbitals hold 9.79 electrons, and dxy + dx²−y² − (dxz + dyz)/2 − dz² is 0.00, with z along the axis of Vzz; Au2's d orbitals hold 9.81 electrons, and dxy + dx²−y² − (dxz + dyz)/2 − dz² is 0.00, with z along the axis of Vzz. These counts move charge from anions to cations, so they compare only between sites with like neighbours, and to about 0.03 electron. A positive imbalance makes Vzz more positive, but uneven p orbitals, which aren't counted, often outweigh it.", "The isomer shift is against a source in Pt, from the density at the nucleus by a straight line that is fitted to the measured shifts of 12 sites. It misses those by nearly a fifth of their range, so the shift isn't given as a value."]}, "run_times": {"this_property": ["r²SCAN single point with electric field gradients (6 atoms, 3,888 k-points): 72 s on 4 vCPUs (Intel Xeon).", "r²SCAN single point with electric field gradients on a coarser k-mesh as a check (6 atoms, 1,960 k-points): 58 s on 4 vCPUs (Intel Xeon).", "r²SCAN single point (6 atoms, 968 k-points): 17 s on 4 vCPUs (AMD EPYC).", "Together these used 9.8 vCPU-minutes."]}}